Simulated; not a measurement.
{"formula": "Pd2TiGe", "space_group": "I4/mmm", "property": "relaxed structure and formation energy", "method": {"name": "r²SCAN", "program": "dft", "known_error": "On alloys and other crystals with few anions or none in our tests, it missed measured formation enthalpies by 0.05 eV per atom and volumes by 1.5% on average. Its competing phases and elements may have used any of our builds. Put on one zero, their energies agreed within 0.13 meV per atom in nine of ten, but about one magnetic run in fifty ended in another state."}, "notes": ["A learned potential took the relaxation's first steps, and DFT finished it. No distortion of lower symmetry was looked for, except any that an order of spins or orbitals brings, so the crystal may be unstable against one.", "The hull is built from a list of measured and predicted phases of these elements, in the same method. Most of those were relaxed by a learned potential and then loosely by DFT, which in a few left the potential's cell as it was.", "In our tests the cohesive energies of 22 transition metals missed by 0.4 eV per atom on average, and a compound carries its elements' errors in proportion.", "The states at the Fermi level are averaged over about 0.1 eV."], "structure": {"cell": {"a": 3.917, "c": 7.789}, "sites": [["Pd", "4d", 0, 0.5, 0.25], ["Ti", "2a", 0, 0, 0], ["Ge", "2b", 0, 0, 0.5]], "relaxed_in": "r²SCAN", "before_relaxation": {"source": "a calculated one from the Alexandria database", "space_group": "I4/mmm", "cell": {"a": 3.942, "c": 7.868}, "sites": [["Pd", "4d", 0, 0.5, 0.25], ["Ti", "2a", 0, 0, 0], ["Ge", "2b", 0, 0, 0.5]]}}, "values": {"formation_energy_eV_per_atom": -0.595, "energy_above_hull_meV_per_atom": 81, "cohesive_energy_eV_per_atom": 4.79, "band_gap_eV": 0.0, "states_at_fermi_level_per_eV_per_atom": 0.28, "unenhanced_sommerfeld_coefficient_mJ_per_K2_per_mol_of_atoms": 0.66, "density_g_per_cm3": 9.26, "volume_Å3_per_atom": 14.94, "magnetic_order": "none", "dimensions_of_bonding": 3, "is_polar": false, "nearest_neighbours_Å": {"Pd–Ge": 2.76, "Pd–Ti": 2.76}, "neighbours": {"Pd": "4 Ti at 2.76 Å, 4 Ge at 2.76 Å and 4 Pd at 2.77 Å [cuboctahedron]", "Ti": "8 Pd at 2.76 Å and 4 Ge at 2.77 Å [cuboctahedron]", "Ge": "8 Pd at 2.76 Å and 4 Ti at 2.77 Å [cuboctahedron]"}, "shortest_distances_of_other_pairs_Å": {"Ti–Ti": 3.92, "Ge–Ge": 3.92}, "lowest_mixture_of_other_formulas": [{"formula": "TiPdGe", "space_group": "Pnma", "share_of_atoms": 0.562, "formation_energy_eV_per_atom": -0.735, "structure_is_from": "the Materials Project"}, {"formula": "TiPd3", "space_group": "P6_3/mmc", "share_of_atoms": 0.25, "formation_energy_eV_per_atom": -0.658, "structure_is_from": "the Materials Project"}, {"formula": "Pd2Ge", "space_group": "P-62m", "share_of_atoms": 0.188, "formation_energy_eV_per_atom": -0.522, "structure_is_from": "the Materials Project"}], "energy_above_that_mixture_meV_per_atom": 81}, "notes_on_the_results": {"notes": ["The formation energy is relative to fcc Pd (ferromagnetic in r²SCAN, unlike the real metal; the moments lower that metal by about 10 meV per Pd atom), ω-Ti (lower in r²SCAN than its usual form) and diamond Ge.", "Another structure of this formula, one built by analogy in space group Fm-3m, lies 60 meV per atom above the crystal.", "No lower state came from starting with parallel or opposed spins.", "It has no gap, as the valence and conduction bands overlap, by at least 0.57 eV."]}, "run_times": {"relaxation_and_ground_state": ["The learned potential PET-MAD, first guess at the structure, which DFT may not use (4 atoms): 26 s on 4 vCPUs (Intel Xeon).", "r²SCAN single point, 8 runs: from 6 s (4 atoms, 128 k-points, spin-polarised) to 29 s (8 atoms, 300 k-points, spin-polarised, light settings) on 4 vCPUs (Intel Xeon), summing to 1.9 min.", "r²SCAN relaxation (4 atoms, 600 k-points, 4 steps): 10 s on 4 vCPUs (Intel Xeon).", "r²SCAN relaxation (4 atoms, 3,456 k-points, 4 steps): 11 s on 16 vCPUs (AMD EPYC).", "r²SCAN single point with band energies, 3 runs (4 atoms, 800 k-points): from 7 s (bands at 13 k-points) to 16 s (bands at 301 k-points) on 4 vCPUs (Intel Xeon), summing to 30 s.", "r²SCAN single point with band energies (4 atoms, 800 k-points, bands at 993 k-points): 6 s on 16 vCPUs (AMD EPYC).", "Together these used 17 vCPU-minutes."]}}